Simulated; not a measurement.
{"formula": "YMgAgZn", "space_group": "F-43m", "property": "Bader charges", "method": {"name": "r²SCAN, with Bader's analysis of the density", "program": "our DFT code", "known_error": "In our tests on over 100 crystals, our DFT code's and VASP's mean charges of an element differed by 0.01 e in the median, and by about 0.3 e at most, in perchlorates, where our DFT code's match a calculation with all the electrons."}, "notes": ["A Bader charge is not an oxidation state: in a salt it's usually smaller, and in an alloy it also counts how the atoms share the space.", "Our own script averages the atoms' charges, and gives any maximum of the density on a bond between two like atoms of a non-metal or metalloid to those atoms.", "Electrons between the atoms, as in an electride, count as an atom's unless the density has a maximum there."], "values": {"mean_charges_e": {"Y": 1.55, "Mg": 1.49, "Ag": -1.68, "Zn": -1.36}, "mean_basin_volumes_Å3": {"Y": 16.3, "Mg": 7.0, "Ag": 30.8, "Zn": 27.3}}, "structure": {"cell": {"a": 6.881}, "sites": [["Y", "4a", 0, 0, 0], ["Mg", "4b", 0.5, 0.5, 0.5], ["Ag", "4c", 0.25, 0.25, 0.25], ["Zn", "4d", 0.75, 0.75, 0.75]], "relaxed_in": "r²SCAN", "starting_structure": "a calculated one from the Alexandria database"}, "ground_state": {"method": "r²SCAN", "program": "our DFT code", "energy_above_hull_meV_per_atom": 2, "magnetic_order": "none"}, "run_times": {"this_property": ["Our DFT code, r²SCAN single point with Bader charges (4 atoms, 14×14×14 k-mesh): 14 s on 4 vCPUs (AMD EPYC)."]}}